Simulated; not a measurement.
{"property": "XPS core-level shifts at a defect", "host": "quartz-type GeO₂", "formula": "GeO2", "space_group": "P3_121", "defect": "a vacancy of O", "symbol": "v_O(0)", "charge": 0, "series": ["Core-level shifts of the host's atoms around native defects in quartz-type GeO₂"], "method": "Every value is calculated by DFT, and not measured, in the plane-wave PAW program VASP 6.6.1. The cell has 126 sites, on a lattice from r²SCAN in our DFT code, with one mean-value k-point, a cutoff of 410 eV, a finer grid for the density than usual and the PAW files Ge_d_GW and O. The start is the lowest state of this charge in an earlier search of many sites, shapes and spins, in r²SCAN and HSE06. Its relaxation is in the meta-GGA r²SCAN, as a closed shell. That state's bonds, charges and core levels are used to choose at most three atoms, within 5.5 Å of the defect. On that structure, r²SCAN, the screened hybrid HSE06 and the GGA PBEsol give each one's binding energy as the difference of two total energies (ΔSCF), without and with a whole core hole. Its electron leaves the cell, the valence electrons relax, and the atoms and the other core electrons are held. The hole has no spin, and there is no spin–orbit coupling. Such an energy holds a constant of the PAW file, so only its shift is given, from a reference in the same supercell. Our own code aligns each cell with the perfect one by its far atoms' core levels, and takes out the potential of a charged defect's images, as Kumagai and Oba's point charges (Phys. Rev. B 89, 195205) in the crystal's calculated static permittivity. Bader charges are from critic2, with the smooth valence density summed in the whole density's basins, so they can differ from all-electron ones. The warm-ups start from neutral atoms' density, which in a charged cell draws a harmless warning from VASP's mixer (BRMIX).", "definitions": "A positive shift is to a higher binding energy. It's that between two peaks of one sample, with one Fermi level, in the limit of few defects. A defect that moves the Fermi level also moves all the peaks together, which isn't counted. A charged defect's own potential is counted, with no screening by free carriers or by a nearby defect of the other sign. The initial-state part is from the Kohn–Sham core level in the ground state, and the screening part is the rest, which is negative where the electrons screen the hole better than at the reference. The final state is the one that an SCF with a closed shell reached, and there are no satellites, widths or intensities. Few atoms lie beside a dilute defect, so a shift doesn't show that its peak could be seen. A small v is a vacancy.", "lab_check": "This method missed its lab check, whose mark was a mean miss of 25%. On 36 shifts of a host's atom with one or two known bonds changed, r²SCAN's mean miss was 0.63 eV, or 56% of the measured shifts' mean size (59% in HSE06 and 52% in PBEsol). Of the 34 that were measured at 0.3 eV or more, it gave 33 the right sign and 1 almost no shift, but it gave the smaller shift of Si–H in silicon the wrong sign. All are lines of O, C, Si, Ge or As, so no metal's line was checked, and none was measured at a lone defect in a bulk crystal. They are of the same bond at a surface, at an interface or in a film, where its strain, screening and charge differ. Our shift was too large in 13 of the 14 where our defect was charged (mostly O–H), and too small in 15 of the 22 where it was neutral. On 6 shifts between two forms of a guest, mostly in heavily doped or implanted samples, r²SCAN's mean miss was 2.55 eV (89%), with every sign right. Most of that miss is from two shifts in SiO₂ between forms of opposite charge, which it made about 2.5 times too large.", "known_error": "In our tests in r²SCAN, a cell about twice as large moved 35 shifts at 16 charged defects by a mean 0.02 eV (1.5% of their mean size) and at most 0.08, and 12 shifts at 6 neutral ones by a mean 0.04 eV (6%) and at most 0.15, at a deep defect in silicon. A cutoff of 600 eV with harder PAW files for the light elements moved 20 shifts by a mean 0.01 eV (0.7%). Like atoms' core levels in the perfect cells differ by up to 0.04 eV, and mostly by under 0.01, so a shift of under 0.1 eV means little. Searching 61 defects again, with three times the random moves, found a lower state at 7 of their 183 stable charges (4%).", "notes": ["Any electrons in the empty site are counted in its neighbours' Bader charges, and can be shared out unevenly among like atoms, so only their sum is reliable.", "In the lab check, r²SCAN gave this defect's Ge with 3 O at 1.76 to 1.78 Å and 1 Ge at 2.51 Å a 2p shift of -0.29 eV from the host's mean line."], "lines": [{"line": "Ge 2p", "atom": "Ge2", "which": "the Ge whose bonds the defect changes most, or one of several such, which is on or near a site of its own, 1.5 Å from the nearest part of the defect", "neighbours_in_r²SCAN": "3 O at 1.77 to 1.78 Å and 1 Ge at 2.51 Å", "Bader_charge_in_r²SCAN_e": 1.89, "against": "the line of Ge in the perfect crystal", "shift_eV": {"r²SCAN": -0.31, "HSE06": -0.3, "PBEsol": -0.29}, "agreement_between_methods": "The three methods agree on the sign. They span 0.02 eV, or 7% of their mean size.", "parts_in_r²SCAN_eV": {"initial_state": 0.16, "screening": -0.47}, "alignment_and_images_included_in_r²SCAN_eV": -0.03, "reference_sites_in_r²SCAN": [{"neighbours": "4 O at 1.75 to 1.76 Å", "Bader_charge_e": 2.52}]}, {"line": "O 1s", "atom": "O8", "which": "of the O at and around the defect, the one with the largest initial-state shift, which is on or near a site of its own, 2.9 Å from the nearest part of the defect", "neighbours_in_r²SCAN": "2 Ge at 1.75 to 1.77 Å", "Bader_charge_in_r²SCAN_e": -1.26, "against": "the line of O in the perfect crystal", "shift_eV": {"r²SCAN": -0.35, "HSE06": -0.37, "PBEsol": -0.33}, "agreement_between_methods": "The three methods agree on the sign. They span 0.04 eV, or 11% of their mean size.", "parts_in_r²SCAN_eV": {"initial_state": -0.21, "screening": -0.14}, "alignment_and_images_included_in_r²SCAN_eV": -0.03, "reference_sites_in_r²SCAN": [{"neighbours": "2 Ge at 1.75 to 1.76 Å", "Bader_charge_e": -1.26}]}], "structure_in_r²SCAN": {"shape": "A 2-fold site of O is empty. Of the host's other atoms, these have drawn together: Ge–Ge from 3.16 to 2.51 Å.", "largest_force_eV_per_Å": 0.03, "triplet_above_the_closed_shell_at_this_structure_and_k_point_eV": 4.16, "nearest_and_most_shifted_atoms": {"columns": "atom, x, y and z (Å from the defect's middle), Bader charge (e), and initial-state shift (eV; Ge 2p and O 1s) from its own site in the perfect crystal, or for one of the defect's own atoms from its reference", "rows": ["Ge1 -0.777 -0.170 -1.173 +1.91 +0.15", "Ge2 0.492 1.374 0.350 +1.89 +0.16", "O3 -1.814 -1.506 -0.686 -1.26 -0.05", "O4 2.155 1.141 0.923 -1.25 +0.02", "O5 0.179 -0.689 -2.581 -1.25 -0.04", "O6 -0.237 2.069 1.813 -1.25 -0.05", "O7 0.440 2.623 -0.909 -1.27 -0.21", "O8 -1.971 0.940 -1.861 -1.26 -0.21", "O9 -0.020 -0.817 2.873 -1.27 +0.13", "O10 -2.727 1.267 1.005 -1.27 +0.03", "O11 -0.162 -3.054 1.079 -1.27 +0.02", "Ge12 -1.803 -2.731 0.559 +2.53 +0.00", "O13 2.916 -1.683 -0.847 -1.27 +0.09", "Ge14 0.673 -2.377 2.465 +2.51 +0.05", "Ge15 -1.881 1.942 2.390 +2.52 +0.01", "O16 2.961 0.939 -1.885 -1.26 +0.00", "O17 0.500 -3.400 3.871 -1.26 +0.09", "O18 4.638 2.172 1.836 -1.26 -0.08"]}, "primitive_cell_Å": ["4.9873 0.0000 0.0000", "-2.4936 4.3191 0.0000", "0.0000 0.0000 5.6746"], "supercell_matrix": [[0, 1, -2], [2, -1, 0], [-3, -2, 0]], "nearest_image_Å": 12.4}, "run_times": ["r²SCAN relaxation in VASP, with core levels and a triplet's single point (125 atoms): 1,415 s on 16 vCPUs (AMD EPYC).", "r²SCAN relaxation of the perfect cell in VASP, with core levels (126 atoms): 855 s on 16 vCPUs (AMD EPYC).", "r²SCAN single point in VASP, and its Bader charges in critic2, 2 runs (125 to 126 atoms): 487 to 512 s each on 16 vCPUs (AMD EPYC).", "r²SCAN single points without a core hole and with each, in VASP, from a semilocal warm-up, 3 runs (125 to 126 atoms): 599 to 727 s each on 16 vCPUs (AMD EPYC).", "HSE06 single point without a core hole, in VASP, from a semilocal warm-up, 2 runs (125 to 126 atoms): 1,327 to 1,376 s each on 16 vCPUs (AMD EPYC).", "HSE06 single point with a core hole, in VASP, from a semilocal warm-up, 4 runs (125 to 126 atoms): 1,165 to 1,567 s each on 16 vCPUs (AMD EPYC, Intel Xeon).", "PBEsol single points without a core hole and with each, in VASP, from a semilocal warm-up, 3 runs (125 to 126 atoms): 282 to 577 s each on 16 vCPUs (AMD EPYC).", "PBEsol single point without a core hole, in VASP, from a semilocal warm-up (126 atoms): 123 s on 16 vCPUs (AMD EPYC)."]}